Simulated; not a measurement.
{"formula": "FeCuGe", "space_group": "P4/nmm", "property": "plasma frequency and Fermi velocity", "method": {"name": "r²SCAN", "program": "The DFT code and BoltzTraP2 26.3.1", "known_error": "In our tests on 28 metals, its plasma frequencies missed the measured ones by 13% in the median and were mostly too high, most of all in the magnets Fe and FeSn, at 1.7 and 2.6 times the measured."}, "notes": ["BoltzTraP2 interpolated the bands from 250 irreducible k-points. The sums over the Fermi surface are at 300 K, without spin–orbit coupling. The plasma frequency is Drude's, unscreened. All electrons are taken to have one mean free path λ, which isn't calculated. Correlations that make electrons heavier are left out.", "These are the figures of the magnetic order that is given, and can change much with that order.", "The remaining notes are on the crystal's structure and ground state.", "r²SCAN puts the magnetic metals Cr, Fe and Co too low in energy beside many of their compounds, so one that has been made can seem unstable, most of all where that element is among its competing phases.", "r²SCAN can give a metal moments that are too large, or that the real one lacks, and can choose the wrong order."], "values": {"plasma_frequency_eV": 5.89, "rms_fermi_velocity_1e5_m_per_s": 6.06, "resistivity_times_mean_free_path_1e-16_ohm_m2": 9.59, "lowest_plasma_frequency_eV": 5.45, "highest_plasma_frequency_eV": 6.1, "resistivity_times_mean_free_path_along_best_axis_1e-16_ohm_m2": 8.68, "resistivity_times_mean_free_path_along_worst_axis_1e-16_ohm_m2": 12.1, "spin_polarisation_of_current_percent": 48}, "structure": {"origin_choice": 2, "cell": {"a": 3.61, "c": 6.13}, "sites": [["Fe", "2a", 0.75, 0.25, 0], ["Cu", "2c", 0.25, 0.25, 0.3094], ["Ge", "2c", 0.25, 0.25, 0.7043]], "relaxed_in": "r²SCAN", "starting_structure": "a calculated one from the Alexandria database"}, "ground_state": {"method": "r²SCAN", "program": "dft", "energy_above_hull_meV_per_atom": 94, "magnetic_order": "ferromagnetic"}, "notes_on_the_results": {"notes": ["The plasma frequency is 6.10 eV in the ab plane and 5.45 along c, with a root mean square of 5.89.", "The resistivity times λ is 8.68 × 10⁻¹⁶ Ω m² in the ab plane and 12.1 along c, with a harmonic mean of 9.59.", "The mean plasma frequency is 5.08 eV for the majority spin and 2.99 eV for the minority spin, which add in squares. In these sums the two spins have 0.21 and 0.27 states per eV and atom, with root-mean-square velocities of 7.91 and 4.09 × 10⁵ m/s. With one relaxation time, the current's spin polarisation is 48%, in favour of the majority spin."]}, "run_times": {"this_property": ["r²SCAN single point with band energies (6 atoms, 1,152 k-points, bands at 105 k-points, spin-polarised): 15 s on 4 vCPUs (AMD EPYC).", "r²SCAN single point with band energies, 2 runs (6 atoms, 1,152 k-points, spin-polarised): 16 s (bands at 250 k-points) and 33 s (bands at 320 k-points) on 16 vCPUs (Intel Xeon).", "BoltzTraP2, band interpolation and Boltzmann transport, 2 runs (6 atoms): 24 s (9 bands, 105 irreducible k-points) and 25 s (10 bands, 250 irreducible k-points) on 4 vCPUs (AMD EPYC).", "Together these used 17 vCPU-minutes."]}}